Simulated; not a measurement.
{"formula": "Sm2TmIn3Se6", "space_group": "C2/m", "property": "band gap", "method": {"name": "HSE06, without phonons or spin–orbit coupling", "program": "our DFT code", "known_error": "In our tests on six semiconductors with 4f electrons in the core, HSE06's gap was narrower than the measured one, mostly an edge of absorption, by 0.35 eV on average and by up to 0.6."}, "notes": ["Real 4f levels can lie within the gap, and absorb light below it.", "The gap with spin–orbit coupling isn't calculated, since our PAW files with 4f electrons in the core are only scalar-relativistic.", "Spin–orbit coupling, which is left out, may narrow this gap.", "Coordinates of k are in the reciprocal axes of the conventional cell.", "The remaining notes are on the crystal's structure and ground state.", "Sm and Tm are calculated as trivalent, with their 4f electrons held in the core, so those moments and levels are left out. Their PAW files are pslibrary's, regenerated with an added f projector that was set by agreement with VASP.", "Sm's empty 4f level may really lie below the conduction band, and narrow the gap. Tm's empty 4f level may really lie below the conduction band, and narrow the gap."], "values": {"band_gap_eV": 1.07, "gap_type": "indirect", "valence_top_at": "zone-boundary point k = (0, 0, 0.5)", "conduction_bottom_at": "zone-boundary point k = (0.5, 0.5, −0.5)", "least_direct_gap_eV": 1.61, "least_direct_gap_at": "zone-boundary point k = (0, 0, 0.5)", "band_gap_with_spin_orbit_eV": null}, "structure": {"cell": {"a": 7.165, "b": 12.403, "c": 8.031, "beta": 107.27}, "sites": [["Sm", "4g", 0, 0.3334, 0], ["Tm", "2a", 0, 0, 0], ["In", "2d", 0, 0.5, 0.5], ["In", "4h", 0, 0.1682, 0.5], ["Se", "4i", 0.2532, 0, 0.7862], ["Se", "8j", 0.2323, 0.1621, 0.2107]], "relaxed_in": "r²SCAN+rVV10", "starting_structure": "a calculated one from the Alexandria database"}, "ground_state": {"method": "r²SCAN+rVV10", "program": "our DFT code", "energy_above_hull_meV_per_atom": 60, "band_gap_eV": 0.78, "magnetic_order_without_4f_moments": "none"}, "run_times": {"this_property": ["Our DFT code, HSE06 single point with band energies (12 atoms, 48 k-points, bands at 4 k-points): 2.5 min on 16 vCPUs (AMD EPYC)."]}}